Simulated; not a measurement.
{"formula": "K3BAs2", "space_group": "C2/c", "property": "point defect", "of": {"defect": "B vacancy"}, "method": {"name": "r²SCAN+rVV10 supercell at one k-point, searched from several starting structures in PBEsol, corrected for its size, and set against HSE06's band edges", "program": "VASP 6.6.1, with our DFT code for the band edges and the permittivity, and pydefect 0.10.1 for the correction", "known_error": "This sort of defect wasn't checked systematically, but donors' levels deeper than 0.1 eV were 0.4 eV from measured ones on average, and anion vacancies' 0.6 eV, and localised holes were up to 0.8 eV too deep; formation energies were 0.5 eV off for Schottky and Frenkel pairs, nearly all in halides, and a like calculation of neutral oxygen vacancies was 0.8 eV off."}, "notes": ["Charges from +3 to −3 were calculated, in a supercell of 48 atoms whose images lie 10.5 Å apart. There, at one mean-value k-point, away from Γ, VASP relaxed 30 defect structures with PBEsol, and then, with r²SCAN+rVV10, the best at each charge that the defect held. A relaxation stops, often at its first step in the second functional, once it is predicted to gain under 4 meV more in the first or 8 meV in the second, and that gain is counted. One that runs out of steps may have up to 50 meV left. The size correction (after Kumagai and Oba) uses a static permittivity of 6.6 to 11.4 by axis.", "At a charge of −1 or above, the vacancy's holes can bond the anions around it in many ways. So further starting structures brought those anions together, or moved one towards the empty site. The most promising new structures, if any, were also relaxed in r²SCAN+rVV10, and count where it finds them clearly lower. A still lower one isn't ruled out.", "Each charge's spin was chosen at a k-point that splits degenerate levels, and in PBEsol unless another came close there, so a higher one may be the true one.", "The remaining notes are on the crystal's structure and ground state.", "The gap in r²SCAN+rVV10 is typically 20 to 30% too narrow, by our tests."], "caution": "Some of these results are doubtful; see the notes after them.", "values": {"host_band_gap_eV": 2.1, "stable_charges": [1, 0, -1], "transition_levels": [{"charges": "+1/0", "above_valence_band_eV": null, "below_conduction_band_eV": null}, {"charges": "0/-1", "above_valence_band_eV": 1.67, "below_conduction_band_eV": 0.43, "kind": "hole localised at the defect"}], "formation_energy_with_fermi_level_at_valence_band_top_eV": {"+1": -0.09, "0": 0.0, "-1": 1.67, "-2": 4.39}, "formation_energy_with_fermi_level_in_mid_gap_eV": 0.0, "growth_for_these_energies": {"favours_the_defect": "most", "chemical_potentials_from_elements_at_0_K_eV": {"B": -0.18}, "in_equilibrium_with": ["solid K₅As₄ from the Materials Project", "solid K₃As from the Materials Project"]}, "opposite_growth": {"chemical_potentials_from_elements_at_0_K_eV": {"B": -0.07}, "in_equilibrium_with": ["solid B₆As from the Materials Project", "solid K₃As from the Materials Project"], "adds_to_formation_energy_eV": 0.11}, "unpaired_electrons": {"+1": 2, "0": 1, "-1": 0}, "capture_of_a_carrier": {"charge_before": 0, "captures": "electron", "zero_phonon_line_eV": 0.43, "relaxation_energy_eV": 0.4, "mean_phonon_energy_meV": 22, "huang_rhys_factor": 18.0, "classical_barrier_to_nonradiative_capture_eV": 0.0, "emission_peak_if_radiative_eV": null, "emission_width_at_300_K_eV": null}}, "structure": {"cell": {"a": 9.483, "b": 8.987, "c": 9.194, "beta": 111.88}, "sites": [["K", "4e", 0, 0.1475, 0.25], ["K", "8f", 0.2025, 0.4467, 0.982], ["B", "4e", 0, 0.7838, 0.25], ["As", "8f", 0.1324, 0.2214, 0.6424]], "relaxed_in": "r²SCAN+rVV10", "starting_structure": "a calculated one from the Materials Project"}, "ground_state": {"method": "r²SCAN+rVV10", "program": "our DFT code", "energy_above_hull_meV_per_atom": 0, "magnetic_order": "none"}, "notes_on_the_results": {"notes": ["Aligned by the mean electrostatic potential, HSE06's valence-band top lies 0.16 eV below r²SCAN+rVV10's, and its conduction-band bottom 0.14 eV above r²SCAN+rVV10's, whose gap is 1.81 eV with the supercell's settings. Unless it is said below, a deep level stays put while those edges move, so its depth changes by that edge's shift.", "The level (+1/0) isn't settled, since if the localised hole comes out too deep, it comes out too near the valence band. The crossing (+1/−1) doesn't depend on that, and lies 0.88 eV above the valence-band top. At the level (0/−1) the hole is localised on a pair of As that were 2.61 Å apart. Its energy is taken from the orbital that it empties, in the distorted cell with that orbital filled, since r²SCAN would spread it out, and moves with the valence-band top from r²SCAN to HSE06.", "At a charge of −1, its 2 nearest As (at first 1.87 Å away) move about 0.55 Å inwards, and two As have formed a bond of 2.61 Å. At a charge of +1, with two unpaired electrons and 81% of the atoms' spin on two As, its 2 nearest As (at first 1.87 Å away) move about 0.7 Å inwards, and two As have formed a bond of 2.31 Å. At a charge of 0 the defect has the localised hole. It is shared by two As, which close from 2.61 to 2.45 Å and hold 32% of its orbital each.", "At a charge of 0 the defect can capture an electron from the conduction-band bottom, which frees 0.43 eV. The atoms then move, by 2.5 amu^½ Å in mass-weighted distance, and give 0.40 eV to phonons, so the emission peaks at 0.04 eV. Of that relaxation, 0.19 eV is the correction for the cell's size, mostly for the ions' polarisation beyond it. The motion and its forces are only those within the cell. By the forces that set off that motion, the phonons' mean energy is 22 meV, and so the Huang–Rhys factor is 18. That makes the band 0.22 eV wide at half its height in the cold, and 0.35 eV at 300 K. The two states' parabolas cross 0.00 eV up, which is the classical barrier to capture without light. Any error in HSE06's gap passes into these energies. Stiff modes rule the phonons' mean energy, so the Huang–Rhys factor is a lower bound. By these energies so much of what the capture frees goes to phonons that it would hardly give light, so its peak and width are only for information. In our tests in GaN, this method's emission peaks were 0.15 to 0.9 eV too low.", "These numbers aren't settled, and are only for information. Counted from the valence-band top, the runs put the level (+1/0) at 0.09 eV.", "With the Fermi level at the valence-band top, the formation energy is 7.47 eV at a charge of −3. By these runs that charge is never stable, and in a larger cell the defect may not keep it.", "With the Fermi level less than 0.09 eV above the valence-band top, or less than 0.43 eV below the conduction-band bottom, its energy is below zero, so it would form until it had pushed the Fermi level back."]}, "run_times": {"this_property": ["Our DFT code, r²SCAN single point, 2 runs (12 atoms): 8 s (32 k-points) and 21 s (128 k-points) on 4 vCPUs (AMD EPYC).", "Our DFT code, r²SCAN single point with band energies (12 atoms, 32 k-points, bands at 72 k-points): 10 s on 16 vCPUs (AMD EPYC).", "Our DFT code, r²SCAN single point with band energies, 2 runs (12 atoms, 32 k-points): 11 s (bands at 15 k-points) and 15 s (bands at 21 k-points) on 4 vCPUs (AMD EPYC).", "Our DFT code, HSE06 single point with band energies (12 atoms, 45 k-points, bands at 4 k-points): 2.8 min on 16 vCPUs (AMD EPYC).", "Our DFT code, r²SCAN single point with band energies (12 atoms, 75 k-points, bands at 4 k-points): 11 s on 4 vCPUs (AMD EPYC).", "Our DFT code, r²SCAN DFPT Γ-point phonons, permittivity and Born charges with their ground state (12 atoms, 45 k-points, further k-points of its own for the field's response): 36 s on 16 vCPUs (AMD EPYC).", "pydefect, finite-size charge corrections, 37 runs: 2 to 3 s each on 4 vCPUs, summing to 79 s.", "Its runs, timed or not, include those on the perfect crystal, and any on an element, but not those behind its hull of competing phases."]}}